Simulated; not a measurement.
{"formula": "Ti3PdPt2", "space_group": "Cmmm", "property": "magnetic ordering temperature, exchange couplings and magnons", "method": {"name": "r²SCAN linear response, with a classical Monte Carlo", "program": "The DFT code and UppASD 6.0.2"}, "notes": ["The spins are turned slightly, with all the electrons free to relax, and the energy is mapped on E = −Σ J e·e over pairs of unit vectors, so a positive J favours parallel spins.", "The Curie–Weiss temperature is much rougher than an ordering temperature, and can have the wrong sign where couplings compete.", "A coupling's neighbours are the number of such pairs that an atom of its first site has, on average.", "An element's sites are numbered as they come in the structure.", "The values leave out spin–orbit coupling.", "The remaining notes are on the crystal's structure and ground state.", "r²SCAN can give a metal moments that are too large, or that the real one lacks, and can choose the wrong order."], "caution": "Some of these results are doubtful; see the notes after them.", "structure": {"cell": {"a": 3.997, "b": 11.974, "c": 3.859}, "sites": [["Ti", "2a", 0, 0, 0], ["Ti", "4i", 0, 0.3323, 0], ["Pd", "2c", 0.5, 0, 0.5], ["Pt", "4j", 0, 0.1659, 0.5]], "relaxed_in": "r²SCAN", "starting_structure": "a calculated one from the Alexandria database"}, "values": {"neel_temperature_K": 158, "mean_field_temperature_K": 331, "curie_weiss_temperature_K": 241, "model_keeps_the_order": true, "magnon_bandwidth_meV": 611, "mean_spins_with_what_they_induce_μB": {"Ti1": 0.74, "Ti2": 0.75}, "chief_couplings": [{"pair": "Ti2–Ti2", "distance_Å": 2.81, "neighbours": 2, "spins": "parallel", "J_meV": 27.7}, {"pair": "Ti2–Ti2", "distance_Å": 3.86, "neighbours": 2, "spins": "opposed", "J_meV": -2.0}, {"pair": "Ti2–Ti2", "distance_Å": 4.0, "neighbours": 2, "spins": "parallel", "J_meV": -5.4}, {"pair": "Ti2–Ti2", "distance_Å": 4.01, "neighbours": 1, "spins": "parallel", "J_meV": -5.9}, {"pair": "Ti2–Ti2", "distance_Å": 5.67, "neighbours": 2, "spins": "parallel", "J_meV": -2.7}, {"pair": "Ti1–Ti2", "distance_Å": 2.83, "neighbours": 4, "spins": "parallel", "J_meV": 27.5}, {"pair": "Ti1–Ti2", "distance_Å": 3.98, "neighbours": 2, "spins": "parallel", "J_meV": -5.3}, {"pair": "Ti1–Ti2", "distance_Å": 5.64, "neighbours": 4, "spins": "parallel", "J_meV": -3.3}, {"pair": "Ti1–Ti1", "distance_Å": 3.86, "neighbours": 2, "spins": "opposed", "J_meV": -2.1}, {"pair": "Ti1–Ti1", "distance_Å": 4.0, "neighbours": 2, "spins": "parallel", "J_meV": -5.2}]}, "ground_state": {"method": "r²SCAN", "program": "dft", "energy_above_hull_meV_per_atom": 22, "magnetic_order": "antiferromagnetic"}, "notes_on_the_results": {"notes": ["In this calculation it is a metal.", "All of one atom's couplings add up to: Ti1 +86.4, Ti2 +85.0 meV. In such a sum each counts as positive where it favours this order. The model fades them out between 12 and 24 Å, and each sum is of the faded ones, though the chief couplings are given whole. In the model, parallel spins lie 12 meV per spin above this order, with the structure held.", "In the model this order is stable against every small turn, so no spiral, canting or other order lies lower.", "Moments this small change their size as they turn, which the model leaves out, so the temperatures may be wrong by a factor of two or more. Couplings that oppose this order cancel 38% of those that favour it. The Monte Carlo's figure is sensitive to errors in that share.", "The magnons are from linear spin-wave theory without anisotropy, and long waves travel at 13 km/s. But the long waves depend too much on distant couplings for that to be given as a value. The higher magnons would be broadened by the electrons' spin flips. The model holds these small moments at a fixed size, so its magnons may be far off.", "The response is on a k-mesh of 756 points, with a smearing of 0.1 eV.", "A metal's distant couplings converge slowly. In our test on 142 metals of up to 16 atoms, by the force theorem, a k-mesh 1.5 times as fine, with the couplings faded out by 36 Å, changed the mean-field temperature by a median 1%. It changed those stiffnesses and magnon speeds that we would give as values by a median 3%, and one in ten by over 14%, and it reversed the order's stability against small turns in 9 of the metals."]}, "run_times": {"this_property": ["r²SCAN single point (12 atoms, 96 k-points, spin-polarised, light settings): 21 s on 4 vCPUs (AMD EPYC).", "r²SCAN single point with exchange couplings (12 atoms, 756 k-points, spin-polarised): 41 min on 16 vCPUs (Intel Xeon).", "UppASD, classical Heisenberg Monte Carlo temperature scan with the model's ground state and spin waves (6 spins and 5,660 couplings per cell, supercells of some thousands of spins): 10 min on 4 vCPUs (AMD EPYC).", "Together these used 12 vCPU-hours."]}}